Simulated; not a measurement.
{"title": "Selective deposition: RuO₄ [ruthenium tetroxide] on a layer of the inhibitor butanal on bare TiN(100)", "layer": {"each_molecule_binds_by": "butanal → C₄H₇O* + ½ H₂", "molecules_in_the_full_cell": 10, "molecules_per_nm2": 5.6, "note": "The layer is taken as given here, whether or not it would form and last at a process's temperature."}, "notation": "A star marks what is bound to the surface, and an inhibitor's group is written as its formula in square brackets.", "series": [{"series": "Selective deposition: RuO₄ [ruthenium tetroxide] on a layer of butanal on each surface", "what_changes": "the surface"}, {"series": "Selective deposition: each precursor on a layer of butanal on bare TiN(100)", "what_changes": "the precursor"}, {"series": "Selective deposition: RuO₄ [ruthenium tetroxide] on a layer of each inhibitor on bare TiN(100)", "what_changes": "the inhibitor"}], "method": {"slab": "The slab was cut from the bulk crystal, with 4 atomic layers. The lowest 2 are held at the bulk's places. Its pattern was then repeated in a wider cell. Learned potentials proposed the layer's packing. For this record DFT relaxed all but the 80 held atoms of the slab's 280 (Ti₈₀C₄₀H₇₀N₈₀O₁₀), in a periodic cell of 13.36 by 13.36 Å at 90° (1.78 nm²) that is 27.5 Å high. Those atoms and that height are the full layer's.", "dft": "Plane-wave PAW DFT, with a cutoff of 540 eV (around which the plane waves fade out), a 2×2 mesh of k-points shifted from Γ by 0.5 and 0.5 of a step, Gaussian smearing of 0.2 eV and a dipole correction. Each gas is one molecule in a box, at the same cutoff. Structures were converged on r²SCAN+rVV10's own forces, to 0.05 eV/Å, or at worst 0.1, unless a doubt says otherwise, by our optimiser, in which a learned potential only chooses the next point. Each energy is then a single point with a search for lower electronic states, magnetic ones included. The values in optB88-vdW and rev-vdW-DF2 are such single points on r²SCAN+rVV10's structures, and not those methods' own minima or saddles.", "search": "The structures were proposed by the potential PET-MAD (PET-MAD-S 1.6, learned from r²SCAN without spin), with D3(BJ) added. For binding, the whole precursor was dropped on the layer from up to 40 starts, and the lowest were briefly annealed with the layer. A reaction's own start counts as bound too, unless the potential's way in to it has a hump that would hinder it. A lower start behind such a hump is noted, or listed as a reaction if it binds by over 1.8 eV. Each search's energies count from the lowest, in DFT, of a few forms of the layer alone, among them any lower one that it had itself made. These reactions were searched, unless a note says otherwise: the sort that is fastest on the clean face and up to two others, at the roomiest places that the layer leaves, and the likeliest of a few sorts of attack on the inhibitor. For each, the precursor was lowered into the layer from up to 40 starts, held with its bonds half made, and annealed. The lowest structures were climbed to saddles, or scanned along those bonds. Where the top was low, the precursor was also drawn back out by stages, to look for a higher point on its way in. DFT then converged the best path's top and its products, but didn't follow the path between them. A saddle has a negative curvature in DFT along the reacting bonds, and may have soft unstable motions besides. Where none was reached, the top is a structure that springs held, without the springs' energy, which can lie above or below the true saddle. Where the way in has a top too, the values are for the one whose free energy at 500 K is estimated to be higher, and each rate takes whichever is higher by its own method and temperature. A second learned potential also annealed some of the best structures, and its structure is used where DFT found that clearly lower. A lower pose or path, or another reaction altogether, may exist.", "warnings": "The optimiser's points go through the program's interface for dynamics, which can warn of a trajectory's energy whenever the search jumps to an unrelated structure. A real change of electronic state at a given structure shows against its single point, and is then listed as a doubt.", "states": "All of these are r²SCAN+rVV10's, unless a key names another method. An atom's number is its place in the cell, and a bonded neighbour is any atom within about 1.3 times the sum of the covalent radii, which at a saddle can be a mere contact. Energies count from the surface before the step, with any arriving gas far away. Atoms' moments are Hirshfeld's. The dipole is the whole cell's, and is positive where its positive end is on top. The room above a site is the mean distance to the inhibitors' nearest heavy atom from points 1.5, 3 and 4.5 Å above it, each counted up to 6 Å. Positions are those of the precursor and the atoms that hold it, with the vacuum along +z.", "rates": "Rates are by transition-state theory, from each named method's energies on r²SCAN+rVV10's structures, with a value for each temperature. The spread is the range of the methods' logarithms. rev-vdW-DF2 and optB88-vdW are close kin, so their agreement shows little. Gases are ideal, with their translation, rigid rotation, symmetry number and spin. Vibrations from the clean face are r²SCAN+rVV10's harmonic ones for the same sort of state without the inhibitor, so they leave out any entropy that crowding takes. Estimated vibrations come from a rule of ours, which turns a gas's rigid motions into soft vibrations and is fitted to calculated ones, so their prefactors are only typical ones. On 919 calculated states, most of them outside that fit, it misses the free energy's thermal part by 12% on average (about 13-fold in a rate at 280 °C), and by far more with bulky ligands, so it's shifted to match a like calculated state where there is one. Every site is taken to cover 0.2 nm², to match the calculated one, to ignore its neighbours and to trap each molecule that strikes it while it's empty. Desorption follows from that by detailed balance. “At once” marks a constant over kT/h, about 10¹³ s⁻¹, where this theory fails and no spread is given. A reaction's rate is how fast an unreacted site is converted for good, if that were its only reaction. A product can fall back until its by-product leaves, or until a further step uses it up, which is assumed to take a second. Only the time that a site spends unreacted is counted, so a rate can exceed that step's. The rate includes the wait for a molecule, so it can't exceed the collisions, and methods that all reach that limit may still differ on the barrier. Tunnelling, other conformers and a weakly bound molecule's free gliding are left out, so the spread isn't the whole error. These are single steps on an ideal face, and not rates of growth. An unbonded top on the way in has a loose molecule's estimate, plus 0.14 eV at 500 K, which is the mean excess of six such tops' own vibrations on oxides."}, "known_errors": ["This method's transition states missed our check against measurements: r²SCAN+rVV10 put 18 of 19, mostly of small molecules on silicon and metals, lower against the gas than experiments do, and was off by 0.38 eV on average (76% of their mean size, or 3.7 decades in a rate at 250 °C), and rev-vdW-DF2 by 0.30 eV (59%). A second check judged r²SCAN+rVV10's mean errors by pass marks that we fixed beforehand. Its measurements are mostly of small molecules, and its desorptions mostly of weakly bound ones, near 200 K. The 55 free-energy barriers to desorption from metals were 22% off, mostly too high, which passes, but is no better than guessing one value for all (rev-vdW-DF2 was 30% off, mostly too low, and misses). Without Au and Ag r²SCAN+rVV10's error is 32%, which would miss. The 31 on bare oxides and graphite were 18% off, which passes (rev-vdW-DF2 was 29% off, and misses). The 20 prefactors of desorption were 1.5 decades off, mostly too high, which only just passes, but is no better than guessing one value for all. The 16 free-energy barriers to a first reaction on metals were 26% off, mostly too low, which misses (rev-vdW-DF2 was 26% off, mostly too low, and misses). The 14 free-energy barriers to a layer's decomposition on metals were 51% off, mostly too high, which misses, and is no better than guessing one value for all (rev-vdW-DF2 was 50% off, and misses). The worst was four times too high, in a perfect layer that left its fragments no free site, and 3 more layers gave no value. The 10 chances that a precursor reacts at a collision were 4.2 decades off, too high in 8, which misses, and is no better than guessing one value for all (rev-vdW-DF2 was 4.0 decades off, too high in 8, and misses). About half of those references are our estimates from the dose that saturates a face, whereas the calculation is for its best site. The 12 chances that H₂ or CH₄ reacts at a collision with a metal were 1.6 decades off, too high in 12, which passes (rev-vdW-DF2 was 1.0 decades off, too high in 10, and passes). The 43 full layers' densities were 27% off, which misses. On metals the outcome was right for 42 of 43 molecules that react on heating, and 18 of 27 that leave whole, which misses. Another 5 of its slowest cases hadn't ended. No rate was checked for a precursor of Mo, Ru or Hf, on a native oxide, or for any precursor on a layer.", "The layer is one packing in a small periodic cell, on an ideal slab, and a missing molecule repeats in every cell. A real layer has a range of gaps, and boundaries and dirt, and can spread aside to make room. A co-reactant can also change it, as by hydrolysing a silane's remaining ligands. So these numbers don't say whether a real film grows. No barrier in a layer has been checked against a measurement.", "Forty cases on layers were searched again, from another seed and with twice the effort. In r²SCAN+rVV10, 76 bound states moved by 0.06 eV on average (5% of the binding), and three were lower by 0.2 to 0.9 eV. 126 reactions' tops moved by 0.15 eV (13% of their mean distance from the gas's level): 12 were lower by 0.2 to 1.3 eV, and 14 higher by 0.2 to 1.0. So the fastest rate at 250 °C moved over a hundredfold on 17 of 75 faces. Both searches share their potentials and their rules for sites, and can miss the same path.", "Outside the rates, energies are electronic ones, extrapolated to no smearing, with no zero-point, thermal or entropy terms and no spin–orbit coupling. They hold for this slab and coverage, and the slab's size wasn't varied for this case.", "These are calculated steps on ideal slabs, and no forecast of whether or where a film grows, even where the methods agree. A rule that we built on such steps called 22 of 50 published cases of selective deposition rightly (44%), where always saying “no selectivity” gets 25."], "on_the_full_layer": {"the_layer_alone": {"room_above_the_roomiest_site_Å": 2.5, "work_function_eV": 3.6, "dipole_e_Å": -1.1}, "binding": {"doubts": ["Some of these results are doubtful; see the notes after them."], "value": {"quantity": "adsorption energy of the whole precursor, which is negative where it binds", "eV": {"r²SCAN+rVV10": -1.06, "optB88-vdW": -1.11, "rev-vdW-DF2": -0.85}, "agreement": "The slab's 3 methods with dispersion agree on the sign, and span 0.26 eV, or 25% of r²SCAN+rVV10's value."}, "held_by": "the charge that it has traded with the surface, with no bond or hydrogen bond, going by distances", "shortest_distances_Å": {"its O to an inhibitor's H": 2.41}, "height_of_its_Ru_above_the_undisturbed_layer's_highest_heavy_atom_Å": -0.5, "bader_charge_of_the_bound_molecule_e": -0.58, "notes_on_the_results": {"doubts": ["The bound precursor is partly or wholly an ion, with no bond to the face or the layer. Such ions repel, so this binding holds only for about one to a cell, and doesn't show that they would fill the sites. No hybrid checked that transfer of charge, which semilocal functionals tend to overstate."]}}, "reactions": [{"sort": "scission of its Ru–O bond", "equation": "RuO₄ → RuO₃* + O*"}], "not_searched": ["No further reaction was searched, since in the learned potential the precursor reacts freely with the face itself."], "note_on_the_rates": "They have each molecule wait as the bound ion, whose coverage isn't known. For the gas meeting an empty site, which is an upper limit, the fastest has a log10 rate of 2.6 per site per second at 150 °C in r²SCAN+rVV10.", "rates": {"celsius": [150, 250, 350], "gas_pressure_Pa": 10, "log10_collisions_with_a_site_per_second": [4.3, 4.3, 4.2], "the_whole_molecule": {"vibrations": "estimated", "entropy_of_adsorption_J_per_mol_K_at_250_C_and_1_bar": -141, "desorption": {"log10_prefactor_per_second_at_250_C": 15.4, "arrhenius_activation_energy_eV_at_250_C": {"r²SCAN+rVV10": 0.95, "rev-vdW-DF2": 0.74, "optB88-vdW": 1.0}, "log10_rate_constant_per_second": {"r²SCAN+rVV10": [4.1, 6.3, 7.7], "rev-vdW-DF2": [6.6, 8.3, 9.4], "optB88-vdW": [3.5, 5.8, 7.3], "spread": [3.1, 2.5, 2.1]}}, "log10_share_of_sites_taken_if_it_did_not_react": {"r²SCAN+rVV10": [-0.2, -2.0, -3.5], "rev-vdW-DF2": [-2.3, -4.1, -5.2], "optB88-vdW": [-0.1, -1.6, -3.1], "spread": [2.2, 2.5, 2.1]}}, "reactions": [{"equation": "RuO₄ → RuO₃* + O*"}]}}, "on_the_layer_with_one_molecule_missing": {"the_layer_alone": {"room_above_the_roomiest_site_Å": 2.6, "work_function_eV": 3.65, "dipole_e_Å": -1.14}, "binding": {"value": {"quantity": "adsorption energy of the whole precursor, which is negative where it binds", "eV": {"r²SCAN+rVV10": -2.87, "optB88-vdW": -2.41, "rev-vdW-DF2": -2.04}, "agreement": "The slab's 3 methods with dispersion agree on the sign, and span 0.83 eV, or 29% of r²SCAN+rVV10's value."}, "held_by": "bonding of its O to the face's Ti", "shortest_distances_Å": {"its O to the face's Ti": 1.77}, "height_of_its_Ru_above_the_undisturbed_layer's_highest_heavy_atom_Å": -2.7, "bader_charge_of_the_bound_molecule_e": -1.28}, "not_searched": ["No further reaction was searched, since in the learned potential the precursor reacts freely with the face itself."]}, "run_times": ["annealing of the layer with the learned potential PET-MAD and D3(BJ), 2 runs (268 to 280 atoms): 2,545 to 4,439 s each on 16 vCPUs (AMD EPYC, Intel Xeon).", "search for the precursor's poses on the layer with the learned potential PET-MAD and D3(BJ) (285 atoms): 1,047 s on 32 vCPUs (AMD EPYC).", "search for the precursor's reaction in the layer with the learned potential PET-MAD and D3(BJ) (285 atoms): 5,801 s on 32 vCPUs (AMD EPYC).", "r²SCAN+rVV10 relaxation of a molecule in the DFT code, with the learned potential PET-MAD choosing the steps (5 atoms): 27 s on 8 vCPUs (AMD EPYC).", "r²SCAN+rVV10 single point of a molecule in the DFT code, with a search for lower electronic states (5 atoms): 35 s on 8 vCPUs (AMD EPYC).", "r²SCAN+rVV10 relaxation, with the learned potential PET-MAD choosing the steps, 12 runs (268 to 285 atoms): 354 to 2,174 s each on 16 vCPUs (AMD EPYC, Intel Xeon).", "anneals by molecular dynamics, and relaxations with a learned potential, and not DFT, 4 runs (273 to 285 atoms): 166 to 187 s each on one shared H100.", "r²SCAN+rVV10 single point, with a search for lower electronic states, 9 runs (268 to 285 atoms): 1,558 to 8,457 s each on 16 vCPUs (AMD EPYC, Intel Xeon).", "r²SCAN+rVV10 search for a saddle in the DFT code, with the learned potential PET-MAD choosing the steps, 3 runs (273 to 285 atoms): 1,957 to 3,150 s each on 16 vCPUs (AMD EPYC, Intel Xeon).", "r²SCAN+rVV10 held relaxation, with the learned potential PET-MAD choosing the steps (285 atoms): 292 s on 16 vCPUs (AMD EPYC).", "r²SCAN+rVV10 held relaxation, with the learned potential PET-MAD choosing the steps (285 atoms): 1,099 s on 32 vCPUs (Intel Xeon).", "r²SCAN+rVV10 single point, with a search for lower electronic states, 3 runs (273 to 285 atoms): 777 to 1,214 s each on 32 vCPUs (AMD EPYC, Intel Xeon).", "rev-vdW-DF2 single point, with a search for lower electronic states, 4 runs (268 to 285 atoms): 369 to 1,770 s each on 16 vCPUs (AMD EPYC, Intel Xeon).", "optB88-vdW single point, with a search for lower electronic states, 4 runs (268 to 285 atoms): 866 to 1,249 s each on 16 vCPUs (AMD EPYC, Intel Xeon).", "rev-vdW-DF2 single point of a molecule in the DFT code, with a search for lower electronic states (5 atoms): 14 s on 8 vCPUs (AMD EPYC).", "optB88-vdW single point of a molecule in the DFT code, with a search for lower electronic states (5 atoms): 13 s on 8 vCPUs (AMD EPYC).", "rev-vdW-DF2 single point, with a search for lower electronic states, 5 runs (273 to 285 atoms): 249 to 1,294 s each on 32 vCPUs (AMD EPYC, Intel Xeon).", "optB88-vdW single point, with a search for lower electronic states, 5 runs (273 to 285 atoms): 379 to 1,262 s each on 32 vCPUs (AMD EPYC, Intel Xeon).", "search for the precursor's poses on the layer with the learned potential PET-MAD and D3(BJ) (273 atoms): 3,332 s on 16 vCPUs (AMD EPYC).", "search for the precursor's reaction in the layer with the learned potential PET-MAD and D3(BJ) (273 atoms): 11,315 s on 16 vCPUs (AMD EPYC).", "r²SCAN+rVV10 relaxation, with the learned potential PET-MAD choosing the steps (273 atoms): 1,896 s on 32 vCPUs (Intel Xeon).", "r²SCAN+rVV10 search for a saddle in the DFT code, with the learned potential PET-MAD choosing the steps (273 atoms): 6,321 s on 32 vCPUs (Intel Xeon)."]}